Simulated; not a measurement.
{"formula": "TiPt9Zn2", "space_group": "P4/mmm", "property": "optical response and colour of a metal", "method": {"name": "r²SCAN", "program": "dft", "known_error": "In our tests on 21 metals, its reflectance near 633 nm missed the measured one by 4 percentage points in the median, but by 19 to 28 in copper, TiN and AuAl₂, and in an earlier test by 38 in VN."}, "notes": ["The spectrum is that of independent particles, without local fields or spin–orbit coupling. The free electrons' damping isn't calculated, but taken as 0.1 eV. The transitions between bands are smeared by 0.1 eV, and their lifetimes, which would smooth peaks and dips, are left out.", "A reflectance is a flat surface's at normal incidence, and the colour is that of its mirror reflection in daylight. They and ε are means over polarisations. The film is free-standing and has that mean ε, and the sunlight is AM1.5G. The sphere is far smaller than the wavelength, and a value for a range is a mean over photon energy. The dip is the lowest clear local minimum from 390 to 750 nm, and its place is only rough.", "The lowest plasmon is taken as the first energy at which ε₁ rises through zero with an ε₂ under 2, or under 5 if that zero is sharp."], "structure": {"cell": {"a": 3.905, "c": 11.676}, "sites": [["Ti", "1a", 0, 0, 0], ["Pt", "1c", 0.5, 0.5, 0], ["Pt", "2e", 0, 0.5, 0.5], ["Pt", "2h", 0.5, 0.5, 0.3329], ["Pt", "4i", 0, 0.5, 0.1649], ["Zn", "2g", 0, 0, 0.3374]], "relaxed_in": "r²SCAN", "starting_structure": "a calculated one from the Alexandria database"}, "values": {"unscreened_plasma_energy_of_free_electrons_eV": 4.68, "least_unscreened_plasma_energy_over_polarisations_eV": 4.05, "polarisation_of_plasmon_and_onset": "across c", "lowest_plasmon_eV": null, "interband_onset_eV": null, "reflectance_percent": {"450 nm": 64, "550 nm": 69, "633 nm": 65, "650 nm": 64}, "permittivity_at_633_nm": {"ε1": 3.9, "ε2": 47}, "dip_in_reflectance": {"wavelength_nm": 400, "reflectance_percent": 59}, "interband_ε2": {"0.5 eV": 34, "0.75 eV": 40, "1 eV": 45, "1.25 eV": 35, "1.5 eV": 35, "2 eV": 47, "3 eV": 18, "5 eV": 5.5}, "colour_CIELAB": {"L*": 86, "a*": -3, "b*": 4, "C*": 5}, "sunlight_absorbed_by_an_opaque_piece_percent": 35, "daylight_through_a_10_nm_film_percent": 10, "width_of_hyperbolic_range_eV": 0.0, "absorption_of_a_small_sphere_in_water_um2_per_um3": {"400 to 700 nm": 9.8, "700 to 1350 nm": 3.5}, "mean_interband_ε2_from_800_to_2500_nm": 38}, "ground_state": {"method": "r²SCAN", "program": "dft", "energy_above_hull_meV_per_atom": 3, "magnetic_order": "none"}, "notes_on_the_results": {"notes": ["The free electrons' plasma energy is 4.68 eV (5.0 across c and 4.1 along c). The plasmon is given for light polarised across c, where the crystal conducts best. That polarisation's ε₁ first rises through zero at 0.84 eV, but with an ε₂ of 41 that is too damped to count as a plasmon. That polarisation has no plasmon up to 24 eV.", "Up to 8 eV, the mean ε₂ of the transitions between bands has local peaks of 47 at 0.9 eV and 47 at 2.0 eV. For light polarised across c, the ε₂ of the transitions between bands is already over 1 at 0.3 eV, the lowest energy that is looked at, so no onset is given.", "The absorption of a small sphere of it in water has no strong, clear peak between 0.5 and 5 eV, but rises to 96 μm² per μm³ by 5 eV. The sphere's plasmon needs ε₁ near −3.5 and a small ε₂.", "From 0.98 eV to 1.29 eV, ε₁ is negative for one polarisation and positive for another, and that is the widest of several such stretches. But to count as hyperbolic it has to be larger in size than ε₂ in both, and no such range is 0.05 eV wide. Within that stretch it comes nearest at 1.12 eV, where ε is 2.6 + 39i across c and −3.0 + 46i along c."]}, "run_times": {"this_property": ["r²SCAN single point with independent-particle optics (12 atoms, 324 k-points, 162-point k-mesh for the optics, 206 bands, k·p interpolation between the k-points): 3.2 min on 4 vCPUs (AMD EPYC)."]}}